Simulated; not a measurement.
{"formula": "ScHf2Zr5", "space_group": "I4/mmm", "property": "relaxed structure and formation energy", "method": {"name": "r²SCAN", "program": "dft", "known_error": "On alloys and other crystals with few anions or none in our tests, it missed measured formation enthalpies by 0.05 eV per atom and volumes by 1.5% on average. Its competing phases and elements may have used any of our builds. Put on one zero, their energies agreed within 0.13 meV per atom in nine of ten, but about one magnetic run in fifty ended in another state."}, "notes": ["A learned potential took the relaxation's first steps, and DFT finished it. No distortion of lower symmetry was looked for, except any that an order of spins or orbitals brings, so the crystal may be unstable against one.", "The values with spin–orbit coupling rest on a further run, with no atom moved. All the others leave it out.", "The hull is built from a list of measured and predicted phases of these elements, in the same method. Most of those were relaxed by a learned potential and then loosely by DFT, which in a few left the potential's cell as it was.", "In our tests the cohesive energies of 22 transition metals missed by 0.4 eV per atom on average, and a compound carries its elements' errors in proportion.", "The states at the Fermi level are averaged over about 0.1 eV.", "A label such as Zr1 counts that element's sites, in the structure's order.", "The formation energy is relative to hcp Sc (ferromagnetic in r²SCAN, unlike the real metal; the moments lower that metal by about 40 meV per Sc atom), hcp Hf and ω-Zr (lower in r²SCAN than its usual form).", "Our list of phases has no other structure of this formula, so none was compared."], "values": {"formation_energy_eV_per_atom": 0.08, "energy_above_hull_meV_per_atom": 106, "cohesive_energy_eV_per_atom": 5.57, "band_gap_eV": 0.0, "states_at_fermi_level_per_eV_per_atom": 1.44, "unenhanced_sommerfeld_coefficient_mJ_per_K2_per_mol_of_atoms": 3.39, "density_g_per_cm3": 7.7, "volume_Å3_per_atom": 23.12, "magnetic_order": "none", "formation_energy_with_spin_orbit_eV_per_atom": 0.077, "band_gap_with_spin_orbit_eV": 0.0, "states_at_fermi_level_with_spin_orbit_per_eV_per_atom": 1.44, "dimensions_of_bonding": 3, "is_polar": false, "nearest_neighbours_Å": {"Hf–Zr": 3.19, "Sc–Zr": 3.19, "Zr–Zr": 3.19}, "neighbours": {"Sc": "8 Zr at 3.19 Å and 4 Hf at 3.21 Å [cuboctahedron]", "Hf": "10 Zr (8 at 3.19 and 2 at 3.21 Å) and 2 Sc at 3.21 Å [cuboctahedron]", "Zr1": "8 Zr at 3.19 Å and 4 Hf at 3.21 Å [cuboctahedron]", "Zr2": "2 Sc at 3.19 Å, 4 Hf at 3.19 Å and 6 Zr (2 at 3.19 and 4 at 3.21 Å) [cuboctahedron]"}, "lowest_mixture_of_other_formulas": [{"formula": "HfZr2", "space_group": "P6/mmm", "share_of_atoms": 0.75, "formation_energy_eV_per_atom": -0.03, "structure_is_from": "OQMD"}, {"formula": "ScZr8", "space_group": "P6/mmm", "share_of_atoms": 0.141, "formation_energy_eV_per_atom": -0.02, "structure_is_by_analogy": true}, {"formula": "Sc", "share_of_atoms": 0.109}], "energy_above_that_mixture_meV_per_atom": 106}, "structure": {"cell": {"a": 6.412, "c": 8.998}, "sites": [["Sc", "2a", 0, 0, 0], ["Hf", "4c", 0, 0.5, 0], ["Zr", "2b", 0, 0, 0.5], ["Zr", "8f", 0.25, 0.25, 0.25]], "relaxed_in": "r²SCAN", "before_relaxation": {"source": "a calculated one from the Alexandria database", "space_group": "I4/mmm", "cell": {"a": 6.393, "c": 9.013}, "sites": [["Sc", "2a", 0, 0, 0], ["Hf", "4c", 0, 0.5, 0], ["Zr", "2b", 0, 0, 0.5], ["Zr", "8f", 0.25, 0.25, 0.25]]}}, "notes_on_the_results": {"notes": ["No lower state came from starting with parallel or opposed spins."]}, "run_times": {"relaxation_and_ground_state": ["The learned potential PET-MAD, first guess at the structure, which DFT may not use (8 atoms): 18 s on 4 vCPUs (AMD EPYC).", "r²SCAN single point, 19 runs: from 6 s (8 atoms, 192 k-points, light settings) to 51 s (16 atoms, 96 k-points, spin-polarised, light settings) on 4 vCPUs (AMD EPYC), summing to 5.0 min.", "r²SCAN relaxation (8 atoms, 192 k-points, 4 steps): 15 s on 4 vCPUs (AMD EPYC).", "r²SCAN single point with band energies (8 atoms, 6×6×6 k-mesh, bands at 114 k-points): 18 s on 4 vCPUs (AMD EPYC).", "r²SCAN single point with density of states (8 atoms, 5×5×5 k-mesh, 10×10×10 k-mesh for the density of states): 15 s on 4 vCPUs (AMD EPYC).", "r²SCAN+SOC single point with density of states (8 atoms, 5×5×5 k-mesh, 10×10×10 k-mesh for the density of states): 20 s on 16 vCPUs (AMD EPYC).", "Together these used 30 vCPU-minutes."]}}